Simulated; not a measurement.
{"formula": "C10H14Cd2Cl4CuN4O8", "space_group": "P-1", "property": "Bader charges", "method": {"name": "r²SCAN+rVV10, with Bader's analysis of the density", "program": "our DFT code", "known_error": "In our tests on over 100 crystals, our DFT code's and VASP's mean charges of an element differed by 0.01 e in the median, and by about 0.3 e at most, in perchlorates, where our DFT code's match a calculation with all the electrons."}, "notes": ["Sites are numbered by element in the order of the structure's list, and are given only where an element's atoms differ by 0.05 e or more.", "A Bader charge is not an oxidation state: in a salt it's usually smaller, and in an alloy it also counts how the atoms share the space.", "Our own script averages the atoms' charges, and gives any maximum of the density on a bond between two like atoms of a non-metal or metalloid to those atoms.", "The remaining notes are on the crystal's structure and ground state.", "r²SCAN binds monovalent Cu in oxides too weakly against divalent Cu and the metal, by about 0.1 eV for each Cu atom in our test against measurement. So it makes Cu₂O unstable against CuO and Cu, though the real one is stable.", "Without a U, the gap in r²SCAN+rVV10 of a compound with moments on an open d shell can be several times too narrow.", "r²SCAN+rVV10 can choose the wrong magnetic order, or give one to a crystal that really has none."], "caution": "The crystal's structure or ground state is in some doubt; see the notes after the results.", "values": {"mean_charges_e": {"Cu": 1.23, "Cd": 1.25, "C": 0.82, "O": -1.24, "N": -1.3, "H": 0.42, "Cl": -0.66}, "charges_of_unlike_sites_e": {"C1": 0.55, "C2": 0.61, "C3": 1.77, "C4": 0.57, "C5": 0.58, "H1": 0.15, "H2": 0.6, "H3": 0.14, "H4": 0.62, "H5": 0.64, "H6": 0.15, "H7": 0.66}, "mean_basin_volumes_Å3": {"Cu": 9.5, "Cd": 15.6, "C": 8.4, "O": 17.3, "N": 13.3, "H": 3.5, "Cl": 31.5}}, "structure": {"cell": {"a": 6.649, "b": 7.975, "c": 10.29, "alpha": 75.96, "beta": 74.68, "gamma": 86.93}, "sites": [["Cu", "1a", 0, 0, 0], ["Cd", "2i", 0.2884, 0.4933, 0.4123], ["C", "2i", 0.0021, 0.7403, 0.8653], ["C", "2i", 0.0467, 0.3581, 0.2165], ["C", "2i", 0.1613, 0.6894, 0.9468], ["C", "2i", 0.2539, 0.0673, 0.1816], ["C", "2i", 0.3035, 0.1675, 0.262], ["O", "2i", 0.1696, 0.7859, 0.0283], ["O", "2i", 0.2666, 0.5586, 0.9369], ["O", "2i", 0.2918, 0.093, 0.8072], ["O", "2i", 0.4539, 0.6491, 0.1811], ["N", "2i", 0.1023, 0.1153, 0.1182], ["N", "2i", 0.2001, 0.3122, 0.2787], ["H", "2i", 0.0365, 0.5242, 0.7699], ["H", "2i", 0.2316, 0.1464, 0.7308], ["H", "2i", 0.3358, 0.9498, 0.1678], ["H", "2i", 0.3777, 0.1855, 0.8126], ["H", "2i", 0.351, 0.6872, 0.1268], ["H", "2i", 0.4282, 0.1305, 0.3128], ["H", "2i", 0.4514, 0.4294, 0.8656], ["Cl", "2i", 0.017, 0.2969, 0.6191], ["Cl", "2i", 0.4034, 0.6982, 0.5436]], "relaxed_in": "r²SCAN+rVV10", "starting_structure": "a measured one from the Crystallography Open Database"}, "ground_state": {"method": "r²SCAN+rVV10", "program": "our DFT code", "energy_above_hull_meV_per_atom": 169, "magnetic_order": "ferromagnetic", "kind_of_order_is_decided_in_this_method": false}, "notes_on_the_results": {"notes": ["The basins leave out 4% of the cell, where the density is under 0.001 electrons per bohr³.", "The remaining notes are on the crystal's structure and ground state.", "The magnetic order is undecided, since the lowest states are too close to rank with confidence."]}, "run_times": {"this_property": ["Our DFT code, r²SCAN+rVV10 single point with Bader charges (43 atoms, 96 k-points, spin-polarised): 2.1 min on 16 vCPUs (AMD EPYC)."]}}